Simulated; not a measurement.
{"formula": "Rb2NaFeO4", "space_group": "C2", "property": "magnetic ground state among collinear orders", "method": {"name": "r²SCAN+U (U = 2.5 eV on Fe)", "program": "dft", "known_error": "On oxides and halides with a U in our tests, it told rightly whether a magnet has a net moment or is an antiferromagnet in 158 of 184, missed measured ordered moments by 0.3 μB on average, and gave an order to 10 of 11 that really have none. Its competing phases and elements may have used any of our builds. Put on one zero, their energies agreed within 0.13 meV per atom in nine of ten, but about one magnetic run in fifty ended in another state."}, "notes": ["The moments are spins alone, and a site's is that within a sphere whose radius is about 0.4 of its atom's shortest bond.", "A label such as O1 counts that element's sites, in the structure's order.", "In our tests on oxides, the gap in r²SCAN with a U missed measured ones by 0.5 eV on average, and was about as often too wide as too narrow.", "With a U, an order of the d orbitals can distort a crystal far more than it really does."], "caution": "Some of these results are doubtful; see the notes after them.", "structure": {"cell": {"a": 8.186, "b": 7.453, "c": 6.144, "beta": 131.08}, "sites": [["Rb", "2a", 0, 0, 0], ["Rb", "2b", 0, 0.7346, 0.5], ["Na", "2a", 0, 0.483, 0], ["Fe", "2b", 0, 0.2204, 0.5], ["O", "4c", 0.1331, 0.3237, 0.8318], ["O", "4c", 0.2006, 0.0889, 0.5718]], "relaxed_in": "r²SCAN+U (U = 2.5 eV on Fe)", "starting_structure": "a calculated one from the Alexandria database"}, "values": {"magnetic_order": "antiferromagnetic", "kind_of_order_is_decided_in_this_method": true, "net_moment_μB_per_formula_unit": 0.0, "site_moments_μB": {"Fe": [2.34, -2.34], "O1": [0.1, -0.1]}, "list_of_orders": [{"order": "the ground state's order (spins opposed in all of the Fe–Fe pairs at 5.54 Å, none at 5.94 Å and all at 6.14 Å)", "energy_meV_per_magnetic_atom": -2.9}, {"order": "spins opposed in all of the Fe–Fe pairs at 5.54 Å, all at 5.94 Å and none at 6.14 Å", "energy_meV_per_magnetic_atom": -1.8}, {"order": "spins opposed in half of the Fe–Fe pairs at 5.54 Å, half at 5.94 Å and none at 6.14 Å", "energy_meV_per_magnetic_atom": -1.4}, {"order": "spins opposed in half of the Fe–Fe pairs at 5.54 Å, half at 5.94 Å and all at 6.14 Å", "energy_meV_per_magnetic_atom": -0.8}, {"order": "parallel spins", "energy_meV_per_magnetic_atom": 0}]}, "ground_state": {"method": "r²SCAN+U", "program": "dft", "energy_above_hull_meV_per_atom": 43}, "notes_on_the_results": {"notes": ["By their coarse meshes of k-points, the list's energies can be several meV off.", "The crystal's relaxation began in space group I-4 with 8 atoms in the primitive cell, and didn't keep that symmetry.", "Spins are opposed in all of the Fe–Fe pairs at 5.54 Å and in none at 5.94 Å.", "This is the lowest state found from 15 collinear starts. The list's distances and energies, per Fe, are from rougher runs with fewer k-points, on the structure relaxed from parallel spins. With the full k-points, and relaxed only where that promised a gain, this state lies 2.9 meV per Fe below parallel spins. Relaxing this order promised next to no gain, so its structure is the one to which the parallel start relaxed. The list leaves out further states, from +1.0 up.", "The electrons with a U may settle in several states, and this is the lowest that a search found in this cell. The orbitals with a U have less symmetry than the starting structure, and the atoms were free to follow. A run that starts from free atoms' orbitals, with high parallel spins, ends instead in a metal. That lies 9 meV per atom above the lowest state that a search of the orbitals finds, with both on a starting guess that a learned potential had relaxed and DFT hadn't."]}}